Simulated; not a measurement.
{"formula": "Ba3Sn8Bi", "space_group": "P3m1", "property": "Mössbauer parameters", "of": {"nucleus": "119Sn"}, "method": {"name": "r²SCAN", "program": "dft", "known_error": "In our tests its isomer shifts missed 27 measured ones by 0.12 mm/s on average, and its splittings were typically a quarter off, and too large for tin(II)."}, "notes": ["The parameters are for atoms at rest. Velocities are for the γ ray of 23.87 keV. The splitting has the sign of eQVzz, for the excited level's tabulated quadrupole moment Q of −132 mb (Stone, IAEA, INDC(NDS)-0833, 2021). A site's number counts its element's sites in the structure's order.", "The isomer shift is against CaSnO₃ or SnO₂, from the density at the nucleus by a straight line that is fitted to the measured shifts of 27 sites. How well it ranks similar crystals hasn't been tested.", "Spin–orbit coupling is left out, which can move the gradients at and beside Sn and Bi. In our tests it moved some heavy elements' by next to nothing, and Bi's in Bi₂Se₃ by over half.", "Where the asymmetry is near 1, the signs and Vzz's axis say little.", "The remaining notes are on the crystal's structure and ground state.", "r²SCAN puts grey tin, the reference for Sn, about 0.1 eV per atom too far below white tin, the metal (against the real difference in Mehl et al., arXiv:2010.07168). So a metal's formation energy can be about 0.1 eV too high for each Sn atom, as our fit to measured intermetallics also finds, with a wide scatter. That changes its energy above the hull only where elemental Sn is a competing phase."], "structure": {"cell": {"a": 6.517, "c": 10.728}, "sites": [["Ba", "1a", 0, 0, 0], ["Ba", "1a", 0, 0, 0.3752], ["Ba", "1b", "1/3", "2/3", 0.5274], ["Sn", "1c", "2/3", "1/3", 0.4634], ["Sn", "1c", "2/3", "1/3", 0.8958], ["Sn", "3d", 0.4929, 0.5071, 0.2059], ["Sn", "3d", 0.8468, 0.1532, 0.6874], ["Bi", "1b", "1/3", "2/3", 0.9648]], "relaxed_in": "r²SCAN", "starting_structure": "a calculated one from the Alexandria database"}, "values": {"sites": {"Sn1": {"isomer_shift_mm_per_s": 2.48, "quadrupole_splitting_mm_per_s": -0.82, "Vzz_1e21_V_per_m2": 9.9, "asymmetry": 0, "Vzz_axis": "along c"}, "Sn2": {"isomer_shift_mm_per_s": 2.96, "quadrupole_splitting_mm_per_s": 0.25, "Vzz_1e21_V_per_m2": -3.02, "asymmetry": 0, "Vzz_axis": "along c"}, "Sn3": {"isomer_shift_mm_per_s": 2.54, "quadrupole_splitting_mm_per_s": 1.07, "Vzz_1e21_V_per_m2": -11.4, "asymmetry": 0.91, "Vzz_axis": "at right angles to c"}, "Sn4": {"isomer_shift_mm_per_s": 2.34, "quadrupole_splitting_mm_per_s": -0.75, "Vzz_1e21_V_per_m2": 7.91, "asymmetry": 0.97, "Vzz_axis": "at 34° to its shortest bond (to Sn)"}}, "mean_isomer_shift_mm_per_s": 2.51}, "ground_state": {"method": "r²SCAN", "program": "dft", "energy_above_hull_meV_per_atom": 141, "magnetic_order": "none"}, "notes_on_the_results": {"notes": ["By Löwdin's projections, Sn1's valence shell holds 1.54 s and 2.52 p electrons, of which the p orbital along the axis of Vzz holds 0.74 electrons, and the two across it 0.89 each on average; Sn3's valence shell holds 1.57 s and 2.52 p electrons, of which the p orbital along the axis of Vzz holds 0.94 electrons, and the two across it 0.79 each on average; Sn4's valence shell holds 1.47 s and 2.61 p electrons, of which the p orbital along the axis of Vzz holds 0.78 electrons, and the two across it 0.92 each on average. These counts move charge from anions to cations, so they compare only between sites with like neighbours, and to about 0.03 electron. In our tests an imbalance of under 0.2 electron followed the gradient poorly. In a few test crystals an s electron was worth about +3.6 mm/s of shift, and a p electron −0.4."]}, "run_times": {"this_property": ["r²SCAN single point with electric field gradients (12 atoms, 576 k-points): 33 s on 16 vCPUs (Intel Xeon).", "r²SCAN single point with electric field gradients (12 atoms, 288 k-points): 49 s on 4 vCPUs (Intel Xeon).", "r²SCAN single point (12 atoms, 288 k-points): 1.9 min on 4 vCPUs (Intel Xeon).", "Together these used 20 vCPU-minutes."]}}